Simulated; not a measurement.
{"material": "amorphous Si₅₅Al₄₅ oxynitride with 39% N", "family": "silicate glasses and oxynitrides", "design": {"base": "Si", "second": "Al", "second_percent": 45, "third": null, "third_percent": 0, "fourth": null, "fourth_percent": 0, "nitrogen": 39}, "nominal_atomic_percent": {"Al": 18.11, "N": 23.31, "O": 36.46, "Si": 22.13}, "method": "The learned potential PET-MAD-S 1.6 cooled 6 melts of about 101 atoms (starting temperature 3600 to 4200 K) at 79 to 93 K/ps, with its pressure corrected to DFT's, to 45% of their starting temperature, and then to 300 K in a few ps. r²SCAN+rVV10 then relaxed each glass's atoms and volume at 0 K. Springs kept the hot anions from pairing. So fast a quench leaves more disorder than a real glass has, and the composition may really crystallise or unmix. VASP then calculated the cells in r²SCAN+rVV10 at one k-point, without spin. A cell counts as relaxed if no force is over 0.15 eV/Å. A learned potential proposes how the ions follow a strain or a field, and directions in which it slides are pinned. That can leave one cell's modulus a fifth too high. The moduli are Voigt's averages, an upper bound. Neighbours are counted within 1.32 times the cation's usual distance to its three nearest anions, and their means are over the cations. The mean bond length averages each kind of bond's median. The formation energy is from the elements' crystals and molecules, whose runs had their own cutoff and k-meshes, with no correction. The electrons' responses are plain r²SCAN's. The spectrum is of independent electrons on a finer mesh, with the empty bands raised by HSE06's shift. Tauc's line is fitted where α is 30,000 to 200,000 per cm, and no gap is given where it ends well below the cells' lowest transitions. The index is at 633 nm, from ε∞ in a finite field, with that spectrum's dispersion.", "check_against_measurements": {"summary": "Against measurements on dense films and bulk glasses of oxides and oxynitrides, this method's mean error, and its root-mean-square error in a change, were: density 1% low and 5% (45 cases); Young's modulus 18% low and 21% (29 cases); index 1% high and 3% (34 cases); dielectric constant κ 3% low and 37% (76 cases); Tauc gap 13% low and 23% (31 cases, and 1 with no value). Over amorphous materials of all sorts, they were 1% high and 2% for 50 bond lengths, and 1% high and 13% for 53 coordination numbers. No formation energy or thermal conductivity was compared.", "properties": {"density": {"bar": "met", "least_change_taken_as_resolved": "12%"}, "Young's modulus": {"bar": "missed, with an error in a change of 21% (23% among films), against a bar of 11% and 64% for predicting no change", "least_change_taken_as_resolved": "26%"}, "refractive index": {"bar": "missed, with an error in a change of 4.1% among films, against a bar of 3.5% and 19% for predicting no change", "least_change_taken_as_resolved": "7%"}, "dielectric constant κ": {"bar": "missed, with an error in a change of 37% (45% among films), against a bar of 15% and 90% for predicting no change", "least_change_taken_as_resolved": "45%"}, "Tauc gap": {"bar": "missed, with an error in a change of 23%, against a bar of 9% and 39% for predicting no change", "least_change_taken_as_resolved": "26%"}, "mean bond length": {"bar": "missed, with an error in a change of 2.7% among films, against a bar of 2% and 22% for predicting no change", "least_change_taken_as_resolved": "4%"}, "mean coordination number": {"bar": "missed, with an error in a change of 13% (15% among films), against a bar of 10% and 69% for predicting no change", "least_change_taken_as_resolved": "17%"}}}, "density_g_per_cm3": {"mean": 2.925, "standard_error": 0.044, "cells": 6}, "youngs_modulus_gpa": {"mean": 167.137, "standard_error": 7.55, "cells": 6}, "refractive_index": {"mean": 1.778, "standard_error": 0.01, "cells": 4}, "static_dielectric_constant": {"mean": 7.442, "standard_error": 0.338, "cells": 4}, "tauc_gap_ev": {"mean": 5.183, "standard_error": 0.107, "cells": 4}, "mean_coordination": {"mean": 4.16, "standard_error": 0.024, "cells": 6}, "mean_bond_length_angstrom": {"mean": 1.759, "standard_error": 0.002, "cells": 6}, "formation_energy_ev_per_atom": {"mean": -2.256, "standard_error": 0.012, "cells": 6}, "reuss_lower_bound_on_youngs_modulus_gpa": 160.963, "neighbours": {"Al": {"N": {"number": 1.697, "median_distance_angstrom": 1.885}, "O": {"number": 2.615, "median_distance_angstrom": 1.822}}, "N": {"Al": {"number": 1.312, "median_distance_angstrom": 1.885}, "Si": {"number": 1.936, "median_distance_angstrom": 1.719}}, "O": {"Al": {"number": 1.295, "median_distance_angstrom": 1.822}, "Si": {"number": 1.218, "median_distance_angstrom": 1.647}}, "Si": {"N": {"number": 2.037, "median_distance_angstrom": 1.719}, "O": {"number": 2.0, "median_distance_angstrom": 1.647}}}, "spectrum": {"note": "Near and below the gap it includes the defect states that so fast a quench leaves.", "photon_energy_ev": [4.2, 4.7, 5.2, 5.7, 6.2, 6.7, 7.2, 7.7, 8.2], "epsilon_2": [0.001, 0.01, 0.046, 0.124, 0.281, 0.493, 0.775, 1.181, 1.678]}, "notes_on_the_results": {"remarks": ["HSE06's highest filled and lowest empty levels at Γ, which may be a defect's, lie 4.38, 5.02, 4.31, 4.38 eV apart in the cells. It puts the six levels on each side of the gap 0.96 eV further apart, on average, than r²SCAN does.", "Tauc's line is fitted to the cells' mean r²SCAN spectrum of independent electrons, raised by that much, where α is 30,000 to 200,000 cm⁻¹. α first reaches 10,000 cm⁻¹ at 5.40 eV and 100,000 cm⁻¹ at 7.00 eV.", "The cells' own indices are 1.758, 1.802, 1.768, 1.784, and those cells' mean density is 2.941 g/cm³."]}, "run_times": ["melt and quench on the learned potential PET-MAD-S 1.6 (with VASP's single points, to correct its pressure), 6 runs (97 to 102 atoms): 5,670 to 10,166 s each on 4 vCPUs (AMD EPYC).", "r²SCAN+rVV10 relaxation in VASP, 6 runs (97 to 102 atoms): 201 to 399 s each on 16 vCPUs (AMD EPYC, Intel Xeon).", "r²SCAN response to a field in VASP, 4 runs (97 to 102 atoms): 552 to 905 s each on 16 vCPUs (AMD EPYC, Intel Xeon).", "r²SCAN+rVV10 force constants in VASP, 4 runs (97 to 102 atoms): 306 to 610 s each on 16 vCPUs (AMD EPYC, Intel Xeon).", "r²SCAN+rVV10 elastic constants in VASP, 6 runs (97 to 102 atoms): 449 to 1,187 s each on 16 vCPUs (AMD EPYC, Intel Xeon).", "HSE06 levels in VASP, 4 runs (97 to 102 atoms): 98 to 131 s each on 16 vCPUs (AMD EPYC).", "r²SCAN optical spectrum in VASP, 4 runs (97 to 102 atoms): 373 to 731 s each on 16 vCPUs (AMD EPYC)."]}